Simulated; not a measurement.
{"formula": "Na3NdSc2Te6", "space_group": "C2/m", "property": "point defect", "of": {"defect": "Nd on Sc's site"}, "method": {"name": "HSE06 supercell at one k-point, with the atoms held where r²SCAN+rVV10 left them after a search in PBEsol, and corrected for its size, with the 4f electrons of Nd held in the core, as many as Nd³⁺ has", "program": "VASP 6.6.1, with our DFT code for the band gap and the permittivities, and pydefect 0.10.1 for the correction", "known_error": "This sort of defect wasn't checked systematically, but donors' levels deeper than 0.1 eV were 0.3 eV from measured ones on average, and anion vacancies' 0.5 eV; any level at which the 4f shell of Nd gains or loses an electron is missing, and so is any charge that needs one."}, "notes": ["Charges from +2 to −2 were calculated, in a supercell of 48 atoms whose images lie 11.7 Å apart. There, at one mean-value k-point, away from Γ, VASP relaxed 15 defect structures with PBEsol, and then, with r²SCAN+rVV10, the best at each charge that the defect held. A relaxation stops, often at its first step in the second functional, once it is predicted to gain under 4 meV more in the first or 8 meV in the second, and that gain is counted. One that runs out of steps may have up to 50 meV left. The size correction (after Kumagai and Oba) uses a static permittivity of 10.4 to 19.8 by axis.", "An electron that might trap itself beside it wasn't sought. Only the nearest neighbours are listed, so longer bonds may be left out.", "The remaining notes are on the crystal's structure and ground state.", "Nd is calculated as trivalent, with its 4f electrons held in the core, so their moment and levels are left out. Its PAW file is pslibrary's, regenerated with an added f projector that was set by agreement with VASP.", "Without spin–orbit coupling, a narrow gap in r²SCAN+rVV10 of a compound of Sb, Te, Hg or Tl can be too wide as well as too narrow.", "With spin–orbit coupling a gap in r²SCAN+rVV10 is usually too narrow, so it needn't be nearer the real one than the gap without.", "The ground state's values with spin–orbit coupling are our DFT code's without it, plus the changes that VASP finds in r²SCAN, since our DFT code can't add it with our PAW files that hold 4f electrons in the core."], "caution": "The crystal's structure or ground state is in some doubt; see the notes after the results.", "structure": {"cell": {"a": 7.481, "b": 12.965, "c": 7.824, "beta": 108.7}, "sites": [["Na", "2a", 0, 0, 0], ["Na", "4g", 0, 0.3402, 0], ["Nd", "2d", 0, 0.5, 0.5], ["Sc", "4h", 0, 0.1679, 0.5], ["Te", "4i", 0.2237, 0, 0.7283], ["Te", "8j", 0.2468, 0.1761, 0.2702]], "relaxed_in": "r²SCAN+rVV10", "starting_structure": "a calculated one from the Alexandria database"}, "values": {"host_band_gap_eV": 1.52, "stable_charges": [0], "transition_levels": []}, "ground_state": {"method": "r²SCAN+rVV10", "program": "our DFT code", "energy_above_hull_meV_per_atom": 12, "magnetic_order_without_4f_moments": "none"}, "notes_on_the_results": {"notes": ["VASP then ran HSE06 on one of the defect's structures and on the perfect cell, with the atoms held. Those are the states that were stable in r²SCAN or might become so, and the hybrid hasn't tested any other charge. The valence-band top is the perfect cell's highest level, moved by r²SCAN's step from its k-point to the true top, and the gap of 1.5 eV is HSE06's by our DFT code. These values leave out spin–orbit coupling, which narrows the ground state's gap by 0.28 eV. The 4f electrons of Nd are held in the core, so any band edge, level or trapping that they would bring is left out.", "The defect is neutral at every Fermi level, with no level found in the gap. No positive state was found to be stable in the gap. No negative state was found to be stable in the gap.", "Counting from the valence-band top, the study from r²SCAN+rVV10's energies, in the same gap, has no level in the gap.", "At a charge of 0, it has 6 Te at 3.14 Å, where Sc had 6 Te at 2.96 Å.", "The remaining notes are on the crystal's structure and ground state.", "The ground state's band edges weren't searched for again with spin–orbit coupling, so its gap with that may be too wide."]}, "run_times": {"this_property": ["Our DFT code, r²SCAN single point, 2 runs (12 atoms): 13 s (3×3×3 k-mesh) and 31 s (108 k-points) on 4 vCPUs (Intel Xeon).", "Our DFT code, r²SCAN single point with band energies (12 atoms, 3×3×3 k-mesh, bands at 69 k-points): 12 s on 16 vCPUs (Intel Xeon).", "Our DFT code, r²SCAN single point with band energies, 3 runs (12 atoms): from 18 s (3×3×3 k-mesh, bands at 15 k-points) to 25 s (3×3×3 k-mesh, bands at 32 k-points) on 4 vCPUs (Intel Xeon), summing to 62 s.", "Our DFT code, HSE06 single point with band energies (12 atoms, 45 k-points, bands at 4 k-points): 3.9 min on 16 vCPUs (Intel Xeon).", "Our DFT code, r²SCAN DFPT Γ-point phonons, permittivity and Born charges with their ground state (12 atoms, 45 k-points, 96-point k-mesh for the field's response in a reduced basis): 13 min on 16 vCPUs (AMD EPYC).", "Our DFT code, r²SCAN DFPT permittivity and Born charges with their ground state (12 atoms, 180 k-points, 640-point k-mesh for the field's response in a reduced basis): 23 min on 16 vCPUs (Intel Xeon).", "pydefect, finite-size charge corrections, 13 runs: 2 to 5 s each on 4 vCPUs, summing to 34 s.", "Its runs, timed or not, include those on the perfect crystal, and the semilocal search for the defect's structures."]}}